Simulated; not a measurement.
{"title": "Ligand exchange on a hydrogen-ended face, on 4H-SiC(0001), with one H on each top Si atom: TiCl₄ binds at Si–H and loses Cl as HCl", "sort": "ligand exchange on a hydrogen-ended face", "process": "Steps of this sort occur in a precursor's half-cycle of atomic layer deposition. These molecules and this surface are one of many combinations that were calculated for comparison, and need not be a working process.", "equation": "Si–H* + TiCl₄ → Si–TiCl₃* + HCl", "notation": "A star marks what is bound to the surface.", "surface": "4H-SiC(0001), with one H on each top Si atom", "molecules": ["TiCl₄, titanium tetrachloride", "HCl, hydrogen chloride"], "series": [{"series": "on several surfaces: TiCl₄ binds at X–H and loses Cl as HCl", "what_changes": "the surface", "here": "4H-SiC(0001), with one H on each top Si atom"}, {"series": "on 4H-SiC(0001), with one H on each top Si atom: MCl₄ binds at Si–H and loses Cl as HCl", "what_changes": "the central atom M", "here": "Ti"}, {"series": "on 4H-SiC(0001), with one H on each top Si atom: TiL₄ binds at Si–H and loses L as HL", "what_changes": "the ligand L", "here": "Cl"}], "method": {"slab": "The slab was cut from the bulk crystal, with 4 bilayers and an H-capped back. The lowest bilayer and its H are held. The cell has r²SCAN+rVV10's own lattice constants. It ends on a hexagonally stacked bilayer, which is one of this polytype's two sorts of terrace. For this record DFT relaxed all but the 36 held atoms of the slab's 120 (Si₄₈C₄₈H₂₄), in a periodic cell of 10.65 by 10.65 Å at 120° (0.98 nm²) that is 30 Å high. Any DFT that went into making the slab beforehand, as for its lattice constants, was done in our DFT code, another plane-wave PAW code.", "dft": "Plane-wave PAW DFT in VASP 6.6.1, with a cutoff of 500 eV, the Γ point alone, Gaussian smearing of 0.01 eV and a dipole correction. Each gas is one molecule in a box, at the same cutoff. The PAW datasets are VASP's C_GW_new, Cl_h, H_GW, Si and Ti_sv_GW, whose projectors are applied in real space on slabs. Structures were converged on r²SCAN+rVV10's own forces, to 0.03 eV/Å unless a doubt says otherwise, by our optimiser, in which a learned potential only chooses the next point. Each energy is then a single point from a fresh start, with its total moment held at a whole number. Where a closed shell on a slab had orbitals that polarise easily, or a narrow gap, a start with opposed moments was tried too, and a triplet if that won, if the gap was narrow or, in r²SCAN+rVV10, if one atom had filled and empty levels close together. A molecule with a small gap was tried at other total moments. Other methods began from r²SCAN+rVV10's moments, and on a slab kept an open shell's total. The lowest state is given, and that search can miss a lower one. The values in HSE06-D3(BJ), rev-vdW-DF2 and RPBE are such single points on r²SCAN+rVV10's structures, and not those methods' own minima or saddles. RPBE has no dispersion term, so can put a state that dispersion binds, as it does a large adsorbed molecule, far too high. Short launches in RPBE start each run, seed its spins, and print the charges of r²SCAN+rVV10's orbitals, which they then hold still. Their energies and forces, of which VASP can warn, aren't used.", "search": "Paths were searched with the potential PET-MAD (PET-MAD-S 1.6, learned from r²SCAN without spin), with D3(BJ) added. From 2 choices of reacting atoms it relaxed 160 poses with the bonds half made, tried to climb from 4 of them to saddles, and drove the bonds from 52 other starts, and found 0 paths. A second learned potential made 121 further searches for saddles and relaxed 200 poses of the adsorbed gas. The path that is given began as the second potential's proposal. 3 of the lowest paths were then tried in DFT. The record gives one that runs downhill from the gas if there is one, and otherwise the lowest, preferring those without side reactions. Each saddle has a negative curvature in DFT, and was followed down on both sides. A lower path, or another reaction altogether, may exist. Any barrier between the gas and the path's start wasn't searched for in DFT.", "clusters": "A value “on a cluster” is the slab's in HSE06-D3(BJ), plus the named method's less HSE06-D3(BJ)'s on C3H10Cl4SiTi, which is cut from each structure around the reacting atoms, with H on its 9 cut bonds. A gas is its own cluster. Those runs are PySCF's, all-electron and scalar-relativistic (X2C), with density fitting and no counterpoise correction. The functionals are in x2c-TZVPPall with added diffuse functions, and the VV10 and rVV10 terms are evaluated on densities that were converged without them. CCSD(T) is on restricted Hartree–Fock orbitals in x2c-TZVPPall, with a frozen core, and without the empty natural orbitals that MP2 and HSE06 hardly fill. MP2 adds those orbitals and the step to x2c-QZVPPall with diffuse functions, without extrapolating. Whatever the cluster leaves out, such as most of a molecule's binding by dispersion, stays the hybrid's. As a test of the cut, the change from r²SCAN+rVV10 to HSE06-D3(BJ) in the reaction energy differs by 0.27 eV between cluster and slab, or 13% of that value. In six other cases, ωB97M-V's values on a cluster lay a mean 0.07 eV (6%) from its values on the whole slab in our DFT code, mostly binding more, and 0.19 eV (25%) for one adsorption.", "zero_point_terms": "They are harmonic, from the vibrations of 10 atoms at and around the reacting bonds, with all the others held. Each is for r²SCAN+rVV10's own states, and needn't suit a method whose value is between others. DFT's are from central differences of 0.03 Å, which soften the turning of an X–H, so that a free H₂'s or HF's reads up to about 200i cm⁻¹. "}, "known_errors": ["This sort of step hasn't been checked against measurements. Where 17 of our saddles' energies from the gas were set against experiments, mostly for small molecules on silicon and metals, r²SCAN+rVV10 was off by 0.38 eV on average (70% of their mean size), and too low in 16. On the same structures the error was 0.30 eV (55%) in rev-vdW-DF2, 0.28 eV (51%) in RPBE. These checks, and any counts of repeated searches, are from calculations in our DFT code, another code. On our DFT code's structures for 81 cases, VASP's barriers and energies differed from that code's by a mean 0.016 eV in r²SCAN+rVV10 (1.4% of their mean size), by 0.009 eV or less in HSE06-D3(BJ) and RPBE (under 1%), and by 0.031 eV in rev-vdW-DF2 (3%). In the 38 quickest of 64 cases that were repeated whole, r²SCAN+rVV10's values differed by a median 0.013 eV (1%). But three of those searches ended with another path or site, and had values up to fourfold, or 1.5 eV, apart.", "In 97 random steps of this kind, searched with one potential, a second search with twice the tries found a path more than 0.1 eV lower, or one with no barrier, in 16, where barriers averaged 0.9 eV. Three slower ones hadn't ended, and neither search can find a mechanism that wasn't among its routes.", "In our DFT code, a finer k-mesh moved barriers and reaction energies by under 0.01 eV on average (under 1%), and by 0.17 eV at most.", "Energies are electronic ones, extrapolated to no smearing, with no zero-point, thermal or entropy terms and no spin–orbit coupling. They hold for this slab and coverage, and the slab's size wasn't varied for this case."], "doubts": ["Some of these results are doubtful; see the notes after them."], "reacting_bonds": {"site_and_mechanism": "at a SiH bonded to three C, with that group's own hydrogen", "bonds_to_form": ["H119–Cl122", "Ti121–Si95"], "bonds_to_break": ["Si95–H119"], "bonds_free_to_break_or_stay": ["Ti121–Cl122"]}, "outcome": "One saddle was found on the path.", "values": [{"quantity": "barrier", "definition": "The energy of the saddle less that of the path's start.", "eV": {"r²SCAN+rVV10": 3.43, "CCSD(T) on a cluster": null, "HSE06-D3(BJ)": 3.29, "rev-vdW-DF2": 3.26, "RPBE": 3.69, "ωB97M-V on a cluster": null}, "agreement": "The slab's 3 methods with dispersion span 0.17 eV, or 5% of r²SCAN+rVV10's value.", "zero_point_term_to_add_eV": {"r²SCAN+rVV10": -0.09}}, {"quantity": "saddle's energy from the gas", "definition": "The energy of the saddle less that of the reactants apart. It's negative where the saddle lies below the gas's level.", "eV": {"r²SCAN+rVV10": 3.12, "CCSD(T) on a cluster": null, "HSE06-D3(BJ)": 2.79, "rev-vdW-DF2": 2.94, "RPBE": 3.81, "ωB97M-V on a cluster": null}, "agreement": "The slab's 3 methods with dispersion agree on the sign, and span 0.33 eV, or 11% of r²SCAN+rVV10's value. RPBE, without dispersion, has the same sign as r²SCAN+rVV10.", "zero_point_term_to_add_eV": {"r²SCAN+rVV10": -0.08}}, {"quantity": "reverse barrier"}, {"quantity": "largest rise", "definition": "Each method's own largest rise from one state to a later one, between the reactants and the products, among the states that it calculated. In r²SCAN+rVV10 it's from the path's start to the saddle.", "eV": {"r²SCAN+rVV10": 3.43, "CCSD(T) on a cluster": null, "HSE06-D3(BJ)": 3.29, "rev-vdW-DF2": 3.26, "RPBE": 3.81, "ωB97M-V on a cluster": null}, "agreement": "The slab's 3 methods with dispersion span 0.17 eV, or 5% of r²SCAN+rVV10's value.", "zero_point_term_to_add_eV": {"r²SCAN+rVV10": -0.09}}, {"quantity": "adsorption energy", "definition": "The energy of the path's start less that of the reactants apart. It's negative where the gas binds, before it reacts. Places near the reacting sites were searched, and DFT also began from the lowest pose of a separate search over the whole face.", "eV": {"r²SCAN+rVV10": -0.31, "CCSD(T) on a cluster": -0.46, "HSE06-D3(BJ)": -0.5, "rev-vdW-DF2": -0.32, "RPBE": 0.12, "ωB97M-V on a cluster": -0.47}, "agreement": "The slab's 3 methods with dispersion agree on the sign, and span 0.19 eV, or 61% of r²SCAN+rVV10's value. RPBE, without dispersion, has the opposite sign to r²SCAN+rVV10.", "zero_point_term_to_add_eV": {"r²SCAN+rVV10": 0.01}}, {"quantity": "reaction energy", "definition": "The energy of the products apart less that of the reactants apart. It's negative where the step releases energy. The surface after was relaxed from this path's end, and may not be in its lowest form.", "eV": {"r²SCAN+rVV10": 2.05, "CCSD(T) on a cluster": 1.65, "HSE06-D3(BJ)": 1.57, "rev-vdW-DF2": 1.94, "RPBE": 2.47, "ωB97M-V on a cluster": 1.64}, "agreement": "The slab's 3 methods with dispersion agree on the sign, and span 0.48 eV, or 23% of r²SCAN+rVV10's value. RPBE, without dispersion, has the same sign as r²SCAN+rVV10.", "zero_point_term_to_add_eV": {"r²SCAN+rVV10": -0.08}}, {"quantity": "reaction energy before anything leaves", "definition": "The energy of the path's end less that of the reactants apart.", "eV": {"r²SCAN+rVV10": 1.87, "CCSD(T) on a cluster": 1.44, "HSE06-D3(BJ)": 1.34, "rev-vdW-DF2": 1.76, "RPBE": 2.5, "ωB97M-V on a cluster": 1.44}, "agreement": "The slab's 3 methods with dispersion agree on the sign, and span 0.53 eV, or 28% of r²SCAN+rVV10's value. RPBE, without dispersion, has the same sign as r²SCAN+rVV10.", "zero_point_term_to_add_eV": {"r²SCAN+rVV10": -0.06}}, {"quantity": "desorption energy of what leaves", "definition": "The energy of the products apart less that of the path's end. It includes the surface's relaxation afterwards, and no barrier to it was searched for.", "eV": {"r²SCAN+rVV10": 0.18, "CCSD(T) on a cluster": 0.21, "HSE06-D3(BJ)": 0.23, "rev-vdW-DF2": 0.19, "RPBE": -0.03, "ωB97M-V on a cluster": 0.21}, "agreement": "The slab's 3 methods with dispersion agree on the sign, and span 0.05 eV, or 28% of r²SCAN+rVV10's value.", "zero_point_term_to_add_eV": {"r²SCAN+rVV10": -0.02}}], "notes": ["Where two minima follow each other on the path, the saddle between them wasn't located. They can differ in conformation or in bonding.", "A separate search over sites and conformers found no product of this equation alone that lies more than 0.05 eV below this path's.", "CCSD(T) on a cluster gave no energy for the saddle. A closed shell or a doublet on the cluster can't stand for the slab's spin.", "ωB97M-V on a cluster gave no energy for the saddle. A closed shell or a doublet on the cluster can't stand for the slab's spin.", "HSE06-D3(BJ)'s exact exchange is on VASP's coarser grid (PRECFOCK = Fast). "], "states": {"about": "All of these are r²SCAN+rVV10's, unless a key names another method. An atom's number is its place in the cell, and a bonded neighbour is any atom within about 1.3 times the sum of the covalent radii, which at a saddle can be a mere contact. Energies count from the surface before the step, with any arriving gas far away. An imaginary wavenumber is from DFT's curvature along a direction that the optimiser's model gave, so its size is roughly a lower limit. Stiff vibrations are the harmonic ones above 1300 cm⁻¹, of the atoms around the reacting bonds alone. An atom's moment is that within its Voronoi cell. A slab's gap and edges are those of the whole thin slab at its k-points, surface states and underside included, so they aren't the material's own. Where a molecule has no bound empty level, its LUMO is a state of its box. The dipole is the whole cell's, and is positive where its positive end is on top. Bader's charges are from VASP's smooth valence density, in basins that critic2 found, and in tests lay up to 0.23 e from those of our DFT code (about 6% of Si's, and 10% of H's). ", "in_order": [{"state": "the surface before the step", "is": "a minimum", "lengths_Å": {"Si95–H119": 1.49}, "stiff_vibrations_per_cm": [2177], "bonded_neighbours_Å": {"Si95": "H119 1.49, C80 1.88, C83 1.88, C79 1.88", "H119": "Si95 1.49"}, "bader_charges_e": {"Si95": 2.73, "H119": -0.66}, "gap_eV": {"r²SCAN+rVV10": 2.84, "HSE06-D3(BJ)": 3.44}, "band_edges_from_the_vacuum_eV": {"r²SCAN+rVV10": {"highest_filled": -6.13, "lowest_empty": -3.29}, "HSE06-D3(BJ)": {"highest_filled": -6.52, "lowest_empty": -3.08}}, "dipole_e_Å": -1.04}, {"state": "the arriving gas", "is": "a molecule of TiCl₄", "lengths_Å": {"Ti121–Cl122": 2.17}, "bonded_neighbours_Å": {"Ti121": "Cl125 2.17, Cl124 2.17, Cl122 2.17, Cl123 2.17", "Cl122": "Ti121 2.17"}, "bader_charges_e": {"Ti121": 2.01, "Cl122": -0.5}, "homo_lumo_gap_eV": {"r²SCAN+rVV10": 4.08, "HSE06-D3(BJ)": 5.12}}, {"state": "the path's start", "is": "a minimum", "energy_eV": -0.31, "lengths_Å": {"H119–Cl122": 3.33, "Ti121–Si95": 4.95, "Si95–H119": 1.49, "Ti121–Cl122": 2.17}, "stiff_vibrations_per_cm": [2174], "bonded_neighbours_Å": {"Si95": "H119 1.49, C80 1.88, C79 1.88, C83 1.88", "H119": "Si95 1.49", "Ti121": "Cl124 2.17, Cl122 2.17, Cl123 2.17, Cl125 2.17", "Cl122": "Ti121 2.17"}, "bader_charges_e": {"Si95": 2.73, "H119": -0.66, "Ti121": 2.01, "Cl122": -0.51, "sum over the atoms from the gas": -0.01}, "gap_eV": {"r²SCAN+rVV10": 1.57, "HSE06-D3(BJ)": 2.37}, "dipole_e_Å": -1.03}, {"state": "the saddle", "is": "a saddle", "energy_eV": 3.12, "lengths_Å": {"H119–Cl122": 1.32, "Ti121–Si95": 3.55, "Si95–H119": 2.74, "Ti121–Cl122": 2.47}, "angles_deg": {"Si95–H119–Cl122": 149, "Ti121–Cl122–H119": 83, "H119–Si95–Ti121": 48, "Cl122–Ti121–Si95": 79}, "imaginary_wavenumber_per_cm": 540, "stiff_vibrations_per_cm": [2437], "bonded_neighbours_Å": {"Si95": "C79 1.92, C80 1.92, C83 1.93", "H119": "Cl122 1.32", "Ti121": "Cl123 2.16, Cl125 2.17, Cl124 2.23, Cl122 2.47", "Cl122": "H119 1.32, Ti121 2.47"}, "bader_charges_e": {"Si95": 1.73, "H119": 0.34, "Ti121": 1.85, "Cl122": -0.35}, "moments_muB": {"cell": 0.0, "Ti121": 0.27, "Si95": -0.15}, "gap_eV": {"r²SCAN+rVV10": 1.13, "HSE06-D3(BJ)": 1.67}, "dipole_e_Å": -1.13}, {"state": "intermediate 1", "is": "a minimum", "energy_eV": 1.86, "lengths_Å": {"H119–Cl122": 1.28, "Ti121–Si95": 2.8, "Si95–H119": 5.45, "Ti121–Cl122": 5.12}}, {"state": "the path's end", "is": "a minimum", "energy_eV": 1.87, "lengths_Å": {"H119–Cl122": 1.28, "Ti121–Si95": 2.79, "Si95–H119": 5.47, "Ti121–Cl122": 5.06}, "stiff_vibrations_per_cm": [2878], "bonded_neighbours_Å": {"Si95": "C79 1.90, C83 1.90, C80 1.91, Ti121 2.79", "H119": "Cl122 1.28", "Ti121": "Cl124 2.16, Cl123 2.17, Cl125 2.19, Si95 2.79", "Cl122": "H119 1.28"}, "bader_charges_e": {"Si95": 1.78, "H119": 0.31, "Ti121": 1.79, "Cl122": -0.33}, "gap_eV": {"r²SCAN+rVV10": 1.56, "HSE06-D3(BJ)": 2.54}, "dipole_e_Å": -1.15}, {"state": "the surface after the step", "is": "a minimum", "lengths_Å": {"Ti121–Si95": 2.8}, "bonded_neighbours_Å": {"Si95": "C80 1.91, C83 1.91, C79 1.91, Ti121 2.80", "Ti121": "Cl125 2.17, Cl124 2.17, Cl123 2.17, Si95 2.80"}, "bader_charges_e": {"Si95": 1.77, "Ti121": 1.79}, "gap_eV": {"r²SCAN+rVV10": 1.66, "HSE06-D3(BJ)": 2.59}, "band_edges_from_the_vacuum_eV": {"r²SCAN+rVV10": {"highest_filled": -6.19, "lowest_empty": -4.53}, "HSE06-D3(BJ)": {"highest_filled": -6.63, "lowest_empty": -4.04}}, "dipole_e_Å": -1.08}, {"state": "the leaving gas", "is": "a molecule of HCl", "lengths_Å": {"H119–Cl122": 1.28}, "stiff_vibrations_per_cm": [2977], "bonded_neighbours_Å": {"H119": "Cl122 1.28", "Cl122": "H119 1.28"}, "bader_charges_e": {"H119": 0.3, "Cl122": -0.3}, "homo_lumo_gap_eV": {"r²SCAN+rVV10": 7.79, "HSE06-D3(BJ)": 8.3}}]}, "structures": {"about": "Positions in Å of the reacting groups and the atoms that hold them, with the vacuum along +z. The slab is periodic in its plane, so two bonded atoms may be printed a cell apart. The minima and saddles are r²SCAN+rVV10's.", "the path's start": "C79 4.44 4.61 14.66; C80 4.44 7.69 14.66; C83 7.11 6.15 14.66; Si95 5.33 6.15 15.27; H119 5.33 6.15 16.77; Ti121 5.00 6.27 20.22; Cl122 7.09 6.29 19.59; Cl123 4.02 8.06 19.49; Cl124 4.90 6.23 22.38; Cl125 4.03 4.50 19.42", "the saddle": "C79 4.44 4.62 14.71; C80 4.44 7.68 14.71; C83 7.10 6.15 14.70; Si95 5.33 6.15 15.45; H119 7.16 6.35 17.49; Ti121 5.00 6.00 18.99; Cl122 7.45 6.22 18.77; Cl123 3.76 7.78 18.97; Cl124 5.62 5.94 21.12; Cl125 3.91 4.14 18.88", "the path's end": "C79 4.44 4.61 14.68; C80 4.44 7.68 14.68; C83 7.10 6.15 14.68; Si95 5.33 6.15 15.37; H119 8.77 4.71 19.38; Ti121 5.33 6.13 18.17; Cl122 10.03 4.85 19.56; Cl123 3.31 6.15 18.93; Cl124 6.37 7.87 18.93; Cl125 6.33 4.35 18.97"}, "notes_on_the_results": {"doubts": ["The single point of the saddle has a force of 0.14 eV/Å, where the run that made its structure had 0.02. That run had no spin, and the single point has moments."]}, "run_times": ["search for the step's paths with the learned potential PET-MAD and D3(BJ) (125 atoms): 6,950 s on 16 vCPUs (Intel Xeon).", "first guesses at the step's saddles with the learned potential PET-MAD and D3(BJ) (125 atoms): 340 s on 16 vCPUs (AMD EPYC).", "searches for saddles and their ends with a learned potential, and not DFT, 3 runs (125 atoms): 13 to 323 s each on one shared H100.", "relaxations with a learned potential, and not DFT, 2 runs (123 to 125 atoms): 14 to 19 s each on one shared H100.", "checks of the proposed structures with the learned potential PET-MAD and D3(BJ), 2 runs (125 atoms): 42 to 163 s each on 8 vCPUs (AMD EPYC).", "search for the lowest product with the learned potential PET-MAD and D3(BJ) (125 atoms): 175 s on 16 vCPUs (AMD EPYC).", "single points of a molecule or a capped cluster in HSE06-D3(BJ), ωB97M-V, r²SCAN+rVV10, in a triple-zeta basis, in PySCF, 6 runs (2 to 19 atoms): 7 to 191 s each on 8 vCPUs (AMD EPYC, Intel Xeon).", "CCSD(T) of a molecule or a capped cluster in a triple-zeta basis, with MP2 in a quadruple-zeta one, in PySCF, 3 runs (2 to 14 atoms): 6 to 113 s each on 8 vCPUs (Intel Xeon).", "CCSD(T) of a molecule or a capped cluster in a triple-zeta basis, with MP2 in a quadruple-zeta one, in PySCF, 3 runs (17 to 19 atoms): 775 to 1,574 s each on 16 vCPUs (Intel Xeon)."]}